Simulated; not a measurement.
{"formula": "V3GeN", "space_group": "Cmcm", "property": "dilute substitutional solute", "of": {"solute": "Mo"}, "method": {"name": "r²SCAN supercell, relaxed in a fixed cell and corrected for its strain", "program": "dft", "known_error": "In pure non-magnetic metals, plain r²SCAN missed 22 measured heats of solution by 0.13 eV on average and up to 0.5, 32 changes of volume by 0.6 Å³ and up to 3.8, with transition metals' the worst, and 18 bindings with a vacancy by 0.07 eV and up to 0.2, and all three heats at saturation were 0.3 to 0.7 eV too high; no compound was checked."}, "notes": ["One atom of Mo took the place of one of V or Ge or N in a supercell of 80 atoms that repeats every 9.8 Å, and the atoms were relaxed in the fixed cell. Each of four unlike sites was calculated.", "An element's sites are numbered in the order in which the structure lists them."], "structure": {"cell": {"a": 3.031, "b": 10.037, "c": 7.709}, "sites": [["V", "4c", 0, 0.0359, 0.25], ["V", "8f", 0, 0.3734, 0.0459], ["Ge", "4c", 0, 0.7421, 0.25], ["N", "4a", 0, 0, 0]], "relaxed_in": "r²SCAN", "starting_structure": "a calculated one from the Materials Project"}, "values": {"replaces": "V", "site": ["V", "8f", 0, 0.3734, 0.0459], "heat_of_solution_from_its_element_eV": 0.34, "chemical_potential_of_the_replaced_atom_for_that_heat_from_its_element_eV": -0.57, "heat_of_solution_at_saturation_eV": 0.58, "change_of_volume_Å3_per_solute_atom": 2.6}, "ground_state": {"method": "r²SCAN", "program": "dft", "energy_above_hull_meV_per_atom": 15, "magnetic_order": "none"}, "notes_on_the_results": {"notes": ["Its heat of solution on V2 is 0.34 eV, counted from bcc Mo (space group Im-3m). That is for the growth of the host that favours the solute most, with a chemical potential, counted from the element at 0 K, of −0.57 eV for V, in equilibrium with solid VN from the Materials Project and solid V₂N from the Materials Project. The heat would be 0.52 eV on V1, 1.53 eV on Ge and 5.29 eV on N, in the growth that favours each. At saturation the heat on V2 is 0.58 eV, with chemical potentials, counted from the elements at 0 K, of −0.24 eV for Mo and −0.57 eV for V, in equilibrium with solid VN from the Materials Project, solid V₂N from the Materials Project, solid V₁₀Ge₆N (structure by analogy) and solid V₃Mo₃Ge₂ (structure by analogy). That heat depends on how stable solid V₁₀Ge₆N and solid V₃Mo₃Ge₂ really are, for which only a predicted structure was used. The higher the heat at saturation, the less dissolves.", "With the Mo on V2, relaxing moves the nearest atoms: 2 N by 0.07 Å outwards. The Mo ends 0.10 Å off the site, and as nearest neighbours has 2 N at 2.13 to 2.16 Å. By the cell's stress and the host's bulk modulus, each atom of Mo would swell the crystal by 2.6 Å³, or 22% of a mean atom's volume. The solute is set against the supercell relaxed without it, which lies 0.11 eV under the undistorted crystal. The Mo has next to no moment.", "On V1 the Mo would change the volume by +3.2 Å³, and has 2 N at 2.07 Å. On Ge it would change the volume by +2.2 Å³, and has 9 V at 2.55 to 3.09 Å and 2 Ge at 2.79 Å. On N it would change the volume by +17.5 Å³, ends 0.79 Å off the site, and has 6 V at 2.24 to 2.54 Å and 1 Ge at 2.53 Å.", "No site between the atoms was calculated. Each cell was relaxed again after the Mo had been pushed 0.3 Å off its place, so that no symmetry could hold it. That lowered the cell's energy by 0.06 eV for the lone Mo on V2, 0.04 eV for the lone Mo on V1 and 0.96 eV for the lone Mo on N, and the results above are for those forms. A lower form may still have been missed. Zero-point motion and the entropy of vibrations are left out."]}, "run_times": {"this_property": ["Choice of a supercell: 2 s on 16 vCPUs (AMD EPYC).", "r²SCAN single point (10 atoms, 1,200 k-points): 4 s on one H100 GPU.", "r²SCAN single point, 22 runs: from 57 s (10 atoms, 1,200 k-points) to 19 min (80 atoms, 150 k-points) on 16 vCPUs, summing to 2.5 h.", "r²SCAN relaxation in a fixed cell, 15 runs (80 atoms, 3×3×3 k-mesh): from 64 s (5 steps) to 13 min (11 steps) on 16 vCPUs (Intel Xeon), summing to 52 min.", "Together these used 55 vCPU-hours and 4 s of an H100.", "Its runs, timed or not, include those on the perfect crystal, but not any shared ones behind its elements' energies and its competing phases."]}}